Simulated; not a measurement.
{"material": "P6₃/mmc AlTi₄N₃(0001) on Pm-3m ScPt(111)", "family": "joints between two conductors", "design": {"substrate": "ScPt", "film": "AlTi4N3", "fit": 1}, "method": "One abrupt interface between two stoichiometric slabs in vacuum, at 0 K, with the film strained to the substrate. Indices are on the axes of each space group's standard setting. Each crystal was relaxed beforehand in r²SCAN+rVV10 in VASP. The learned potential PET-MAD ranked its faces and endings, and with D3 chose the arrangement, and but for magnetic metals and some other magnets set the film's thinning and inner displacements and each slab's far face, which DFT holds as they are. r²SCAN+rVV10 in our DFT code (PAW, 480 eV, dipole correction) relaxed up to 6 Å on each side of the interface, and the same atoms of each slab alone, for up to three pairs of endings. The values are those of the pair with the highest work of separation less the cost of its two cuts, which is the potential's less what the bare slabs gain in DFT.", "check_against_measurements": {"summary": "The works were compared with published values for 30 pairs. The 6 pairs of solid elements, whose values rest on estimated surface energies, were 0.27 J/m² off (root mean square), but the 24 of a metal on a carbide, nitride or boride, mostly measured as liquid drops and then raised by 28% (the median by which the solid metals' calculated surface energies exceed their liquids' measured surface tensions), were 1.3 J/m² too high on average, and their differences hardly beat predicting none (1.15 against 1.26 J/m²). The work functions of 41 faces, nearly all of elements, were 0.31 eV off, and 0.11 eV too low on average. Works between other compounds, and the distance, are unchecked. About a fifth of the library was added after this comparison: most of its magnets, ordered alloys and semimetals, every crystal of over 24 atoms, and those with Pr, Nd or a noble gas.", "properties": {"work of separation": {"bar": "missed, with an error in a change of 1.18 J/m², against a bar of 0.45 and 1.44 for predicting no change", "least_change_taken_as_resolved": "1.45 J/m²"}, "contact potential": {"bar": "missed, with an error in a change of 0.41 eV, against a bar of 0.30 and 0.82 for predicting no change", "least_change_taken_as_resolved": "0.45 eV"}}}, "warnings": ["Nothing tests how far the two crystals would react in time, or whether this interface could be grown. Other faces, endings or oxygen contents can give very different values."], "substrate": {"formula": "ScPt", "space_group": "Pm-3m", "lattice_lengths_A": [3.282, 3.282, 3.282], "face": "(111)", "cells_in_the_ending": 1, "outer_planes_before_relaxing": "Pt, Sc at 0.9 Å, Pt at 1.9 Å, Sc at 2.8 Å", "on_the_relaxed_bare_face": "each element's outermost atom lies at a depth of 0.0 Å for Pt and 0.5 Å for Sc", "bare_work_function_eV": 4.35}, "film": {"formula": "AlTi4N3", "space_group": "P6_3/mmc", "lattice_lengths_A": [2.978, 2.978, 23.392], "face": "(0001)", "cells_in_the_ending": 1, "outer_planes_before_relaxing": "Ti, N at 1.2 Å, Ti at 2.4 Å", "on_the_relaxed_bare_face": "each element's outermost atom lies at a depth of 0.0 Å for Ti, 1.1 Å for N and 9.3 Å for Al", "note": "The lattice lengths are the unstrained crystal's, and the bare levels the strained film's.", "bare_work_function_eV": 4.88}, "fit": "7 cells of AlTi₄N₃(0001) on 3 of ScPt(111), with [1-540] along [1-21], in 56.0 Å² and 98 atoms; the film is strained by +2.0% and +2.0% in the plane and −1.1% along its normal", "values": {"work_of_separation_J_per_m2": 3.76, "shortest_distance_across_A": 2.51, "contact_potential_eV": 0.53}, "standard_errors": {}, "definitions": {"work_of_separation_J_per_m2": "The energy to part the interface into two relaxed slabs, with the film still strained.", "shortest_distance_across_A": "The shortest distance between an atom of the substrate and one of the film.", "contact_potential_eV": "The film's work function less the substrate's, on the bare faces that join."}, "search": ["the learned potential PET-MAD, with D3's dispersion, relaxed 64 placings of 4 pairs of endings, and has a work of separation of 4.17 J/m² for this one", "ScPt ends, before relaxing and in one cell of its face, in Pt, Sc at 0.9 Å, Pt at 1.9 Å, Sc at 2.8 Å", "AlTi₄N₃ ends, before relaxing and in one cell of its face, in Ti, N at 1.2 Å, Ti at 2.4 Å"], "other_endings": ["in the same DFT with AlTi₄N₃ ending in Al, Ti at 2.2 Å, which ranks 0.46 J/m² behind: contact potential −0.33 eV and work of separation 3.31 J/m², with a bare work function of 4.03 eV for AlTi₄N₃ and Al–Pt nearest across (its joined cell's furthest atom, of Al, moved 0.55 Å)", "in the same DFT with ScPt ending in Sc, Pt at 0.9 Å, Sc at 1.9 Å, Pt at 2.8 Å, which ranks 0.73 J/m² behind: contact potential +2.11 eV and work of separation 3.03 J/m², with a bare work function of 2.77 eV for ScPt and Ti–Pt nearest across (its joined cell's furthest atom, of Pt, moved 0.84 Å)"], "bonding": "shortest distance across 2.51 Å (Ti–Pt, the film's atom first); contacts within 1.17 times their covalent radii and 0.7 Å of both atoms' shortest: Ti–Pt 10.7 per nm² at 2.51–2.72 Å, Ti–Sc 10.7 per nm² at 2.97–3.63 Å", "structure": {"cell_A": [[0.0, 8.039, 0.0], [-6.962, -4.02, 0.0], [0.0, 0.0, 38.4]], "symbols": "Sc Pt Sc Pt Sc Pt Sc Pt Sc Pt Sc Pt Sc Pt Sc Pt Sc Pt Sc Pt Sc Pt Sc Pt Sc Pt Sc Pt Sc Pt Sc Pt Sc Pt Sc Pt Sc Pt Sc Pt Sc Pt Al Ti N Ti N Ti N Ti Al Ti N Ti N Ti N Ti Al Ti N Ti N Ti N Ti Al Ti N Ti N Ti N Ti Al Ti N Ti N Ti N Ti Al Ti N Ti N Ti N Ti Al Ti N Ti N Ti N Ti", "substrate_atoms": 42, "positions_from_the_learned_potential_A": [[-4.64, 2.68, 7.59], [-2.32, 1.34, 8.5], [-4.64, -0.0, 9.34], [-4.64, 2.68, 10.28], [-2.32, 1.34, 11.26], [-4.64, -0.0, 12.14], [-4.64, 2.68, 13.11], [-2.32, 1.34, 14.06], [-4.65, -0.0, 14.99], [-4.6, 2.66, 15.98], [-2.29, 1.28, 16.82], [-4.66, -0.01, 17.75], [-4.4, 2.6, 18.85], [-2.07, 1.1, 19.47], [-6.96, -1.34, 7.59], [-4.64, 5.36, 8.5], [-6.96, 4.02, 9.34], [-6.96, -1.34, 10.28], [-4.64, 5.36, 11.26], [-6.96, 4.02, 12.14], [-6.96, -1.34, 13.11], [-4.64, -2.68, 14.06], [-0.0, -0.0, 15.0], [-0.02, 2.72, 16.0], [-4.71, -2.7, 16.82], [-0.01, 0.0, 17.73], [-0.08, 2.94, 18.85], [-4.99, -2.79, 19.47], [-2.32, 6.7, 7.59], [-0.0, 5.36, 8.5], [-2.32, 4.02, 9.34], [-2.32, 6.7, 10.28], [-6.96, 1.34, 11.26], [-2.32, 4.02, 12.14], [-2.32, 6.7, 13.11], [-0.0, 5.36, 14.06], [-2.32, 4.01, 14.95], [-2.36, 6.66, 15.98], [-6.95, 1.4, 16.82], [-2.33, 4.01, 17.6], [-2.53, 6.51, 18.85], [-6.9, 1.69, 19.47], [-5.99, 1.15, 30.81], [-5.66, 2.87, 28.61], [-4.33, 1.72, 27.48], [-5.99, 1.15, 26.29], [-5.66, 2.87, 25.07], [-4.34, 1.69, 23.81], [-5.99, 1.13, 22.63], [-5.66, 2.87, 21.55], [-1.02, 2.87, 30.81], [-0.69, 4.59, 28.61], [-6.32, -0.57, 27.48], [-1.02, 2.87, 26.29], [-0.68, 4.59, 25.07], [-6.3, -0.57, 23.81], [-1.02, 2.85, 22.68], [-0.71, 4.56, 21.58], [-5.0, -1.73, 30.81], [-4.67, 0.0, 28.61], [-3.34, -1.15, 27.48], [-5.0, -1.72, 26.29], [-4.66, -0.01, 25.07], [-3.36, -1.14, 23.81], [-4.99, -1.72, 22.63], [-4.67, -0.01, 21.34], [-3.01, 0.57, 30.81], [-2.68, 2.3, 28.61], [-1.35, 1.15, 27.48], [-3.01, 0.57, 26.29], [-2.68, 2.29, 25.07], [-1.35, 1.14, 23.84], [-3.02, 0.57, 22.63], [-2.69, 2.32, 21.58], [-0.02, -0.0, 30.81], [-6.66, -2.3, 28.61], [-5.33, 4.59, 27.48], [-0.03, -0.0, 26.29], [-6.66, -2.3, 25.07], [-5.34, 4.59, 23.83], [-0.03, -0.0, 22.63], [-6.65, -2.3, 21.55], [-4.0, 3.44, 30.81], [-3.67, 5.17, 28.61], [-2.35, 4.02, 27.48], [-4.0, 3.44, 26.29], [-3.67, 5.17, 25.07], [-2.35, 4.02, 23.85], [-4.02, 3.45, 22.69], [-3.64, 5.16, 21.58], [-2.01, 5.74, 30.81], [-1.68, -0.57, 28.61], [-0.36, 6.32, 27.48], [-2.02, 5.74, 26.29], [-1.68, -0.58, 25.07], [-0.35, 6.32, 23.84], [-2.0, 5.75, 22.68], [-1.68, -0.58, 21.56]], "relaxed_positions_A": [[-4.64, 2.68, 7.59], [-2.32, 1.34, 8.5], [-4.64, -0.0, 9.34], [-4.64, 2.68, 10.28], [-2.32, 1.34, 11.26], [-4.64, -0.0, 12.14], [-4.64, 2.68, 13.11], [-2.32, 1.34, 14.06], [-4.64, -0.0, 15.0], [-4.62, 2.66, 15.96], [-2.29, 1.31, 16.83], [-4.64, -0.0, 17.79], [-4.4, 2.62, 18.87], [-2.1, 1.09, 19.48], [-6.96, -1.34, 7.59], [-4.64, 5.36, 8.5], [-6.96, 4.02, 9.34], [-6.96, -1.34, 10.28], [-4.64, 5.36, 11.26], [-6.96, 4.02, 12.14], [-6.96, -1.34, 13.11], [-4.64, -2.68, 14.06], [-0.01, 0.0, 15.02], [-0.0, 2.72, 15.98], [-4.7, -2.69, 16.83], [-0.01, -0.0, 17.76], [-0.08, 2.91, 18.87], [-5.0, -2.76, 19.48], [-2.32, 6.7, 7.59], [-0.0, 5.36, 8.5], [-2.32, 4.02, 9.34], [-2.32, 6.7, 10.28], [-6.96, 1.34, 11.26], [-2.32, 4.02, 12.14], [-2.32, 6.7, 13.11], [0.0, 5.36, 14.06], [-2.33, 4.02, 14.97], [-2.34, 6.68, 15.98], [-6.94, 1.39, 16.83], [-2.33, 4.03, 17.65], [-2.5, 6.52, 18.88], [-6.87, 1.66, 19.48], [-5.98, 1.14, 30.85], [-5.65, 2.86, 28.65], [-4.33, 1.72, 27.52], [-5.99, 1.14, 26.34], [-5.66, 2.86, 25.12], [-4.34, 1.69, 23.85], [-5.98, 1.12, 22.65], [-5.65, 2.86, 21.58], [-1.01, 2.86, 30.85], [-0.68, 4.59, 28.65], [-6.32, -0.58, 27.52], [-1.01, 2.86, 26.34], [-0.68, 4.58, 25.11], [-6.31, -0.58, 23.85], [-1.02, 2.85, 22.71], [-0.7, 4.56, 21.59], [-4.99, -1.73, 30.85], [-4.66, -0.01, 28.65], [-3.33, -1.16, 27.52], [-4.99, -1.73, 26.34], [-4.66, -0.01, 25.11], [-3.36, -1.14, 23.85], [-4.99, -1.72, 22.66], [-4.67, -0.02, 21.36], [-3.0, 0.56, 30.85], [-2.67, 2.29, 28.65], [-1.34, 1.14, 27.52], [-3.0, 0.57, 26.34], [-2.68, 2.28, 25.11], [-1.34, 1.13, 23.87], [-3.03, 0.56, 22.66], [-2.69, 2.3, 21.6], [-0.02, -0.01, 30.85], [-6.65, -2.3, 28.65], [-5.32, 4.59, 27.52], [-0.02, -0.01, 26.34], [-6.65, -2.3, 25.11], [-5.34, 4.58, 23.87], [-0.02, -0.01, 22.64], [-6.66, -2.31, 21.58], [-3.99, 3.44, 30.85], [-3.66, 5.16, 28.65], [-2.34, 4.01, 27.52], [-4.0, 3.44, 26.34], [-3.67, 5.16, 25.11], [-2.35, 4.01, 23.89], [-4.01, 3.44, 22.71], [-3.65, 5.16, 21.6], [-2.0, 5.73, 30.85], [-1.67, -0.58, 28.65], [-0.35, 6.31, 27.52], [-2.01, 5.73, 26.34], [-1.69, -0.58, 25.11], [-0.36, 6.32, 23.87], [-2.0, 5.74, 22.71], [-1.69, -0.59, 21.59]], "largest_force_eV_per_A": 0.063}, "run_times": ["structure search with the learned potential PET-MAD and D3 (98 atoms): 173 s on 16 vCPUs (AMD EPYC).", "r²SCAN+rVV10 relaxation of a slab in our DFT code, 7 runs (42 to 98 atoms): 38 to 180 s each on 16 vCPUs (Intel Xeon).", "r²SCAN+rVV10 single point of a slab in our DFT code, 7 runs (42 to 98 atoms): 80 to 583 s each on 16 vCPUs (Intel Xeon)."]}